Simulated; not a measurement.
{"formula": "BaZrS3", "space_group": "Pnma", "property": "each d shell's own U and V, and the gap and moments with them", "method": {"name": "linear response for U and V in r²SCAN, starting from the crystal as relaxed in r²SCAN+rVV10", "program": "dft", "settings": {"element": "Zr"}, "run_in": "r²SCAN+U+V", "as_run": ["The DFT code calculated U and V by linear response in r²SCAN, without spin and with no atom moved, and repeated that until they were self-consistent."], "by_quantity": ["band gap: r²SCAN with its own U and V"], "in_general": "U, the repulsion within a d shell, and V, that with the ligands' p shells, come from their occupations' response to shifted levels, self-consistently in r²SCAN, on the ground state's structure and magnetic order. A U belongs to its functional and orbitals, here the 2+ ions'. Gaps missed measured ones by 0.4 eV on average in chlorides, bromides and chalcogenides, and 1 in oxides. MnF₂'s is over 3 eV too narrow. The DFT code calculates the states, their responses and each U and V. Our own scripts take means, gaps and orbitals' shares from its outputs, and the middle of any V that it gives only as a range.", "caveats": ["U and V are calculated, but the orbitals on which they act were chosen here partly for giving gaps nearer to some measured ones, perhaps including this crystal's."]}, "notes": ["The DFT code calculated U and V by linear response in r²SCAN, without spin and with no atom moved, and repeated that until they were self-consistent."], "structure": {"cell": {"a": 7.098, "b": 9.993, "c": 7.011}, "sites": [["Ba", "4c", 0.0467, 0.25, 0.4902], ["Zr", "4a", 0, 0, 0], ["S", "4c", 0.4951, 0.25, 0.5633], ["S", "8d", 0.2105, 0.533, 0.7105]], "relaxed_in": "r²SCAN+rVV10", "starting_structure": "a calculated one from the Materials Project"}, "values": {"mean_U_by_linear_response_in_r²SCAN_in_eV": 3.52, "mean_V_to_the_ligands_by_linear_response_in_r²SCAN_in_eV": 0.79, "band_gap_by_r²SCAN+U+V_in_eV": 2.1, "band_gap_by_r²SCAN+U_with_its_own_U_and_no_V_in_eV": 1.96, "largest_moment_of_an_atom_by_r²SCAN+U+V_in_μB": 0}, "notes_on_the_results": {"notes": ["U: Zr 3.52 eV. V: Zr–S 0.79 eV at 2.54 Å.", "Raising the d levels of one Zr atom drives electrons out of its shell at 0.412 per eV with the potential held, and at 0.189 once the other electrons have responded. U is roughly the difference of those two rates' reciprocals.", "Occupations of the natural d orbitals, out of 1: Zr, 2.13 electrons, 0.31 × 2, 0.15 × 3 of each spin.", "Band gap: U and V give 2.10 eV, the same U alone gives 1.96 eV, and plain r²SCAN gives 1.31 eV.", "Within 0.3 eV of the k-mesh's band edges, the valence band is 94% S p, and the conduction band 88% Zr d. Here d is counted on the 2+ ions' orbitals."]}, "run_times": {"this_calculation": ["r²SCAN+U+V self-consistent Hubbard parameters by DFPT with ground states and bands (20 atoms, 2×2×2 k-mesh, 2-point q-mesh): 4.1 min on 16 vCPUs (AMD EPYC)."]}}